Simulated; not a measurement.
{"formula": "Sc3GaO6", "space_group": "R-3", "property": "point defect", "of": {"defect": "interstitial Sc"}, "method": {"name": "HSE06 supercell at one k-point, with the atoms held where r²SCAN left them after a search in PBEsol, and corrected for its size", "program": "VASP 6.6.1, with our DFT code for the band gap and the permittivities, and pydefect 0.10.1 for the correction", "known_error": "This sort of defect wasn't checked systematically, but donors' levels deeper than 0.1 eV were 0.3 eV from measured ones on average, and anion vacancies' 0.5 eV."}, "notes": ["Charges from +3 to −3 were calculated, in a supercell of 80 atoms whose images lie 10.2 Å apart. There, at one mean-value k-point, away from Γ, VASP relaxed 19 defect structures with PBEsol, and then, with r²SCAN, the best at each charge that the defect held. A relaxation stops, often at its first step in the second functional, once it is predicted to gain under 4 meV more in the first or 8 meV in the second, and that gain is counted. One that runs out of steps may have up to 50 meV left. The size correction (after Kumagai and Oba) uses a static permittivity of 12.9 to 14.4 by axis.", "Where Sc has a partly filled d or f shell, its levels are less sure, since its structures and spins are r²SCAN's, and a hybrid too can misplace such a shell.", "Each charge's spin was chosen in PBEsol, at a k-point that splits degenerate levels, so a higher one may be the true one. Only its likeliest places were calculated, so a lower one may have been missed. Only the nearest neighbours are listed, so longer bonds may be left out.", "The remaining notes are on the crystal's structure and ground state.", "The gap in r²SCAN is typically 20 to 30% too narrow, by our tests."], "caution": "Some of these results are doubtful; see the notes after them.", "values": {"host_band_gap_eV": 6.26, "stable_charges": [3, 1, 0], "transition_levels": [{"charges": "+3/+1", "above_valence_band_eV": 3.57, "below_conduction_band_eV": 2.69}, {"charges": "+1/0", "above_valence_band_eV": 5.48, "below_conduction_band_eV": 0.78}]}, "structure": {"cell": {"a": 8.773, "c": 10.228}, "sites": [["Sc", "18f", 0.0421, 0.2673, 0.2057], ["Ga", "3a", 0, 0, 0], ["Ga", "3b", 0, 0, 0.5], ["O", "18f", 0.0253, 0.2077, 0.4006], ["O", "18f", 0.0272, 0.1867, 0.8791]], "relaxed_in": "r²SCAN", "starting_structure": "a calculated one from the Alexandria database"}, "ground_state": {"method": "r²SCAN", "program": "our DFT code", "energy_above_hull_meV_per_atom": 11, "magnetic_order": "none"}, "notes_on_the_results": {"notes": ["VASP then ran HSE06 on seven of the defect's structures and on the perfect cell, with the atoms held. Those are the states that were stable in r²SCAN or might become so, and the hybrid hasn't tested any other charge. The valence-band top is the perfect cell's highest level, moved by r²SCAN's step from its k-point to the true top, and the gap of 6.3 eV is HSE06's by our DFT code.", "As the Fermi level rises through the gap, the defect's charge goes from +3 to +1, then 0. (+3/+1) lies 3.57 eV above the valence-band top and 2.69 eV below the conduction-band bottom. It takes more than one electron at once (negative U), and there the charge +2 lies 0.35 eV higher. (+1/0) lies 5.48 eV above the valence-band top and 0.78 eV below the conduction-band bottom. No negative state was found to be stable in the gap.", "Counting from the valence-band top, the study from r²SCAN's energies, in the same gap, has (+3/+1) at 3.42 eV; (+1/0) at 5.23 eV. Not all of that study's levels are settled.", "At a charge of +3, it has 6 O at 2.00 to 2.17 Å. At a charge of +1, it has 6 O at 1.99 to 2.32 Å, and one Ga atom has moved 1.5 Å away from it. At a charge of 0, with one unpaired electron and 57% of the atoms' spin on three Sc, it has 6 O at 1.99 to 2.34 Å, and one Ga atom has moved 1.5 Å away from it.", "HSE06 often makes so wide a gap too narrow, by a few tenths of an eV or, in the widest, by over 2 eV, so levels may lie further from one edge or both than is given, and one just inside the true gap may be missed.", "The remaining notes are on the crystal's structure and ground state.", "Learned potentials relaxed some other structures of this formula and put them higher, and DFT didn't calculate them, so one may still be lower."]}, "run_times": {"this_property": ["Our DFT code, r²SCAN single point (20 atoms, 54 k-points): 9 s on 4 vCPUs (Intel Xeon Platinum 8259CL).", "Our DFT code, HSE06 single point with band energies (20 atoms, 3×3×3 k-mesh, bands at 4 k-points): 95 s on 16 vCPUs (Intel Xeon).", "Our DFT code, r²SCAN single point with band energies (20 atoms, 81 k-points, bands at 4 k-points): 8 s on 4 vCPUs (Intel Xeon 6975P-C).", "Our DFT code, r²SCAN DFPT Γ-point phonons, permittivity and Born charges with their ground state (20 atoms, 54 k-points, further k-points of its own for the field's response): 75 s on 4 vCPUs (AMD EPYC 9R45).", "pydefect, finite-size charge corrections, 28 runs: 2 to 4 s each on 4 vCPUs, summing to 69 s.", "Its runs, timed or not, include those on the perfect crystal, and the semilocal search for the defect's structures."]}}